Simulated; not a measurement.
{"formula": "Rb2PaUSe6", "space_group": "Fm-3m", "property": "a calculation that gave no result", "of": {"calculation": "a fit to the energies of spin orders", "settings": {"transition": "Néel"}}, "method": {"name": "a fit to the energies of spin orders, for the crystal as relaxed in r²SCAN+rVV10", "program": "The DFT code for the ground state"}, "notes": ["The remaining notes are on the crystal's structure and ground state.", "Few compounds of Pa have been made, so a missing competing phase is likelier than usual.", "A partly filled 5f shell has several states in r²SCAN, and a calculation can end in one that is up to 0.1 eV per atom above the lowest, with another gap and another ranking of the magnetic orders.", "The ground state's moments on uranium are the spins alone, without the orbital moments that spin–orbit coupling brings. The real moments on uranium, and their order, may be quite different, or they may vanish.", "r²SCAN puts the filled 5f levels of uranium too high and the empty ones too low, so the real gap may be much wider than r²SCAN's.", "With spin–orbit coupling a gap in r²SCAN+rVV10 is usually too narrow, so it needn't be nearer the real one than the gap without.", "r²SCAN+rVV10 can choose the wrong magnetic order, or give one to a crystal that really has none."], "caution": "The crystal's structure or ground state is in some doubt; see the notes after the results.", "structure": {"cell": {"a": 10.897}, "sites": [["Rb", "8c", 0.25, 0.25, 0.25], ["Pa", "4a", 0, 0, 0], ["U", "4b", 0.5, 0.5, 0.5], ["Se", "24e", 0.2508, 0, 0]], "relaxed_in": "r²SCAN+rVV10", "starting_structure": "a calculated one from the Alexandria database"}, "ground_state": {"method": "r²SCAN+rVV10", "program": "dft", "energy_above_hull_meV_per_atom": 18, "magnetic_order": "antiferromagnetic"}, "notes_on_the_results": {"notes": ["The script that sets up and analyses its runs stopped with an error, which tells nothing about the crystal or the program.", "The remaining notes are on the crystal's structure and ground state.", "The ground state's band edges weren't searched for again with spin–orbit coupling, so its gap with that may be too wide."]}, "run_times": {"this_calculation": ["r²SCAN+rVV10 single point, 8 runs (spin-polarised): from 9 s (20 atoms, 36 k-points) to 97 s (40 atoms, 16 k-points) on 16 vCPUs, summing to 4.9 min.", "UppASD, classical Heisenberg Monte Carlo temperature scan with the model's ground state, unfinished (2 spins and 12 couplings per cell, supercells of some thousands of spins): 74 s on 16 vCPUs (AMD EPYC).", "Together these used 98 vCPU-minutes."]}}